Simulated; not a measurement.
{"formula": "Ag5(SeO4)F2", "space_group": "Amm2", "property": "plasma frequency and Fermi velocity", "method": {"name": "r²SCAN", "program": "The DFT code and BoltzTraP2 26.3.1", "known_error": "In our tests on 28 metals, its plasma frequencies missed the measured ones by 13% in the median and were mostly too high, most of all in the magnets Fe and FeSn, at 1.7 and 2.6 times the measured."}, "notes": ["BoltzTraP2 interpolated the bands from 201 irreducible k-points. The sums over the Fermi surface are at 300 K, without spin–orbit coupling. The plasma frequency is Drude's, unscreened. All electrons are taken to have one mean free path λ, which isn't calculated. Correlations that make electrons heavier are left out."], "caution": "The crystal's structure or ground state is in some doubt; see the notes after the results.", "structure": {"cell": {"a": 6.571, "b": 10.768, "c": 5.31}, "sites": [["Ag", "2a", 0, 0, 0], ["Ag", "8f", 0.2769, 0.1901, 0.5032], ["Se", "2b", 0.5, 0, 0.0725], ["O", "4c", 0.2942, 0, 0.2637], ["O", "4e", 0.5, 0.1293, 0.8942], ["F", "4d", 0, 0.1874, 0.786]], "relaxed_in": "r²SCAN", "starting_structure": "a calculated one from the Alexandria database"}, "values": {"plasma_frequency_eV": 2.76, "rms_fermi_velocity_1e5_m_per_s": 7.84, "resistivity_times_mean_free_path_1e-16_ohm_m2": 50.9, "lowest_plasma_frequency_eV": 1.67, "highest_plasma_frequency_eV": 3.39, "resistivity_times_mean_free_path_along_best_axis_1e-16_ohm_m2": 35.6, "resistivity_times_mean_free_path_along_worst_axis_1e-16_ohm_m2": 136}, "ground_state": {"method": "r²SCAN", "program": "dft", "energy_above_hull_meV_per_atom": 125, "magnetic_order": "none"}, "notes_on_the_results": {"notes": ["The plasma frequency is 3.39 eV along b, 2.91 along c and 1.67 along a, with a root mean square of 2.76. On their own k-mesh, these sums have 0.074 states per eV and atom at the Fermi level.", "The resistivity times λ is 35.6 × 10⁻¹⁶ Ω m² along b, 42.6 along c and 136 along a, with a harmonic mean of 50.9.", "The remaining notes are on the crystal's structure and ground state.", "Started from a learned potential's guess instead, DFT relaxes the crystal into another form, with space group Amm2 and 14.63 Å³ per atom, which is 20 meV per atom lower, and which the energy above the hull doesn't count."]}, "run_times": {"this_property": ["r²SCAN single point with band energies, 3 runs (12 atoms, 240 k-points): from 15 s (bands at 90 k-points) to 29 s (bands at 201 k-points) on 16 vCPUs, summing to 61 s.", "BoltzTraP2, band interpolation and Boltzmann transport, 2 runs (12 atoms, 2 bands): 2 s (90 irreducible k-points) and 2 s (201 irreducible k-points) on 4 vCPUs (AMD EPYC).", "Together these used 17 vCPU-minutes."]}}